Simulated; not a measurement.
{"formula": "La3CuAu", "space_group": "Cmcm", "property": "magnetic ground state among collinear orders", "method": {"name": "r²SCAN", "program": "dft", "known_error": "On metals with no moment on V to Ni or in an f shell in our tests, it told rightly whether a magnet has a net moment or is an antiferromagnet in 4 of 7, gave moments to 7 of 18 that have no magnetic order, and made weak magnets' moments several times too large. Its competing phases and elements may have used any of our builds. Put on one zero, their energies agreed within 0.13 meV per atom in nine of ten, but about one magnetic run in fifty ended in another state."}, "notes": ["The moments are spins alone, and a site's is that within a sphere whose radius is about 0.4 of its atom's shortest bond.", "A label such as La1 counts that element's sites, in the structure's order.", "The values with spin–orbit coupling rest on a further run, with no atom moved and the spins started along c. All the others leave it out.", "r²SCAN can give a metal moments that are too large, or that the real one lacks, and can choose the wrong order."], "caution": "Some of these results are doubtful; see the notes after them.", "values": {"magnetic_order": "antiferromagnetic", "kind_of_order_is_decided_in_this_method": true, "net_moment_μB_per_formula_unit": 0.0, "site_moments_μB": {"La1": [0.21, -0.21], "La3": [0.21, -0.21]}, "with_spin_orbit": {"sizes_of_spin_moments_μB": {"La": {"from": 0.0, "to": 0.21}}}, "without_it_on_the_same_k_points": {"sizes_of_spin_moments_μB": {"La": {"from": 0.0, "to": 0.21}}}, "list_of_orders": [{"order": "the ground state's order (spins opposed in none of the La1–La1 pairs at 5.31 Å, none of the La3–La3 pairs at 5.31 Å and all of the La1–La3 pairs at 7.23 Å)", "energy_meV_per_magnetic_atom": -8.0}, {"order": "parallel spins", "energy_meV_per_magnetic_atom": 0}, {"order": "spins opposed in half of the La1–La1 pairs at 5.31 Å (0.2 μB on only half of the La)", "energy_meV_per_magnetic_atom": 2.6}]}, "structure": {"cell": {"a": 5.309, "b": 20.107, "c": 5.318}, "sites": [["La", "4c", 0, 0.0692, 0.25], ["La", "4c", 0, 0.2492, 0.25], ["La", "4c", 0, 0.4288, 0.25], ["Cu", "4c", 0, 0.8467, 0.25], ["Au", "4c", 0, 0.6583, 0.25]], "relaxed_in": "r²SCAN", "starting_structure": "a calculated one from the Alexandria database"}, "ground_state": {"method": "r²SCAN", "program": "dft", "energy_above_hull_meV_per_atom": 64}, "notes_on_the_results": {"notes": ["By their coarse meshes of k-points, the list's energies can be several meV off.", "Spins are parallel out to 6.59 Å, and opposed in all of the La1–La3 pairs at 7.23 Å and in none of the La1–La1 pairs at 7.51 Å. The spins form (010) layers 2.8 to 7.2 Å apart, two up and two down.", "This is the lowest state found from 21 collinear starts. The list's distances and energies, per magnetic atom, are from rougher runs with fewer k-points, on the structure relaxed from parallel spins. With the full k-points, and relaxed only where that promised a gain, this state lies 9.4 meV per magnetic atom below parallel spins. Relaxing this order promised next to no gain, so its structure is the one to which the parallel start relaxed. The list leaves out further states, from +4.4 up. The atoms that count as magnetic here are 2/3 of the La."]}}